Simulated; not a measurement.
{"formula": "SnHPO3", "space_group": "Cc", "property": "Mössbauer parameters", "of": {"nucleus": "119Sn"}, "method": {"name": "r²SCAN+rVV10", "program": "dft", "known_error": "In our tests its isomer shifts missed 27 measured ones by 0.12 mm/s on average, and its splittings were typically a quarter off, and too large for tin(II)."}, "notes": ["The parameters are for atoms at rest. Velocities are for the γ ray of 23.87 keV. The splitting has the sign of eQVzz, for the excited level's tabulated quadrupole moment Q of −132 mb (Stone, IAEA, INDC(NDS)-0833, 2021).", "The isomer shift is against CaSnO₃ or SnO₂, from the density at the nucleus by a straight line that is fitted to the measured shifts of 27 sites. How well it ranks similar crystals hasn't been tested.", "Spin–orbit coupling is left out, which can move the gradients at and beside Sn. In our tests it moved some heavy elements' by next to nothing, and Bi's in Bi₂Se₃ by over half.", "The remaining notes are on the crystal's structure and ground state.", "The gap in r²SCAN+rVV10 is typically 20 to 30% too narrow, by our tests."], "structure": {"cell": {"a": 7.053, "b": 12.112, "c": 4.649, "beta": 122.48}, "sites": [["Sn", "4a", 0, 0.1333, 0], ["H", "4a", 0.055, 0.44, 0.5662], ["P", "4a", 0.3983, 0.1381, 0.8413], ["O", "4a", 0.0363, 0.2803, 0.2772], ["O", "4a", 0.2231, 0.0745, 0.5239], ["O", "4a", 0.2953, 0.1937, 0.0248]], "relaxed_in": "r²SCAN+rVV10", "starting_structure": "a measured one from the Crystallography Open Database"}, "values": {"sites": {"Sn": {"isomer_shift_mm_per_s": 3.29, "quadrupole_splitting_mm_per_s": 2.05, "Vzz_1e21_V_per_m2": -24.6, "asymmetry": 0.21, "Vzz_axis": "at 44° to its shortest bond (to O)"}}}, "ground_state": {"method": "r²SCAN+rVV10", "program": "dft", "energy_above_hull_meV_per_atom": 6, "magnetic_order": "none"}, "notes_on_the_results": {"notes": ["By Löwdin's projections, Sn's valence shell holds 1.73 s and 1.31 p electrons, of which the p orbital along the axis of Vzz holds 0.63 electrons, and the two across it 0.34 each on average. These counts move charge from anions to cations, so they compare only between sites with like neighbours, and to about 0.03 electron. In our tests such counts followed large changes of a gradient, but not always those of about 10%. In a few test crystals an s electron was worth about +3.6 mm/s of shift, and a p electron −0.4."]}, "run_times": {"this_property": ["r²SCAN+rVV10 single point with electric field gradients (12 atoms, 216 k-points): 10 s on 16 vCPUs (AMD EPYC).", "r²SCAN+rVV10 single point (12 atoms, 216 k-points): 9 s on 16 vCPUs (AMD EPYC).", "Together these used 5.1 vCPU-minutes."]}}